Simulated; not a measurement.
{"formula": "Sr2AlGeAs", "space_group": "P2_1/m", "property": "infrared spectrum", "method": {"name": "r²SCAN+rVV10, from the harmonic vibrations at Γ and the Born charges, with the response to a field in r²SCAN", "program": "dft", "known_error": "In our tests of r²SCAN on 200 measured infrared and Raman lines of 41 crystals, half of the frequencies were within 1.6% and nine in ten within 7%, soft ones worst, but no intensity was compared with a measurement."}, "notes": ["By symmetry, the optical modes are 10Ag + 5Bg, seen in Raman spectra alone; and 4Au + 8Bu, seen in infrared spectra alone.", "Only a few kinds of bond are examined in naming a mode's motion, so it may also stretch others.", "The lines are at their harmonic, transverse frequencies. Stability away from Γ wasn't calculated. Intensities are areas, averaged over directions and for a mole of the formula as it's written. A relative one has the largest as 100, and is null where symmetry forbids the line. Brackets give the direction of the field that is absorbed. Only the main shares of the kinetic energy are given."], "caution": "The crystal's structure or ground state is in some doubt; see the notes after the results.", "values": {"infrared_active_lines": 12, "strongest_line_cm-1": 276, "its_intensity_km_per_mol": 785, "total_intensity_km_per_mol": 1854, "highest_polar_longitudinal_frequency_cm-1": 411, "lines": [{"frequency_cm-1": 55, "symmetry": "Bg", "relative_intensity": null, "raman_active": true, "kinetic_energy": "Sr 60%, As 32%"}, {"frequency_cm-1": 58, "symmetry": "Ag", "relative_intensity": null, "raman_active": true, "kinetic_energy": "Sr 41%, Ge 30%, As 26%"}, {"frequency_cm-1": 65, "symmetry": "Ag", "relative_intensity": null, "raman_active": true, "kinetic_energy": "Sr 50%, Ge 24%"}, {"frequency_cm-1": 71, "symmetry": "Bu (⊥ b)", "relative_intensity": 7, "raman_active": false, "kinetic_energy": "Sr 81%"}, {"frequency_cm-1": 73, "symmetry": "Ag", "relative_intensity": null, "raman_active": true, "kinetic_energy": "Sr 61%, Ge 21%"}, {"frequency_cm-1": 81, "symmetry": "Bg", "relative_intensity": null, "raman_active": true, "kinetic_energy": "Ge 67%, Al 24%"}, {"frequency_cm-1": 91, "symmetry": "Au (∥ b)", "relative_intensity": 4, "raman_active": false, "kinetic_energy": "Ge 50%, Sr 24%, Al 19%"}, {"frequency_cm-1": 94, "symmetry": "Bu (⊥ b)", "relative_intensity": 16, "raman_active": false, "kinetic_energy": "Ge 65%, Sr 29%"}, {"frequency_cm-1": 101, "symmetry": "Au (∥ b)", "relative_intensity": 0, "raman_active": false, "kinetic_energy": "Sr 96%"}, {"frequency_cm-1": 103, "symmetry": "Ag", "relative_intensity": null, "raman_active": true, "kinetic_energy": "Ge 51%, Sr 38%"}, {"frequency_cm-1": 104, "symmetry": "Bg", "relative_intensity": null, "raman_active": true, "kinetic_energy": "Sr 100%"}, {"frequency_cm-1": 112, "symmetry": "Ag", "relative_intensity": null, "raman_active": true, "kinetic_energy": "Sr 79%, Ge 18%"}, {"frequency_cm-1": 114, "symmetry": "Bu (⊥ b)", "relative_intensity": 17, "raman_active": false, "kinetic_energy": "Sr 53%, Ge 44%"}, {"frequency_cm-1": 139, "symmetry": "Ag", "relative_intensity": null, "raman_active": true, "kinetic_energy": "Sr 77%, Ge 21%"}, {"frequency_cm-1": 152, "symmetry": "Bu (⊥ b)", "relative_intensity": 4, "raman_active": false, "kinetic_energy": "Sr 87%"}, {"frequency_cm-1": 158, "symmetry": "Au (∥ b)", "relative_intensity": 21, "raman_active": false, "kinetic_energy": "As 69%, Sr 30%"}, {"frequency_cm-1": 162, "symmetry": "Bg", "relative_intensity": null, "raman_active": true, "kinetic_energy": "As 66%, Sr 34%"}, {"frequency_cm-1": 165, "symmetry": "Bu (⊥ b)", "relative_intensity": 28, "raman_active": false, "kinetic_energy": "As 69%, Sr 28%"}, {"frequency_cm-1": 168, "symmetry": "Ag", "relative_intensity": null, "raman_active": true, "kinetic_energy": "As 62%, Sr 33%"}, {"frequency_cm-1": 186, "symmetry": "Ag", "relative_intensity": null, "raman_active": true, "kinetic_energy": "As 55%, Ge 25%"}, {"frequency_cm-1": 187, "symmetry": "Bu (⊥ b)", "relative_intensity": 6, "raman_active": false, "kinetic_energy": "As 45%, Ge 23%, Al 22%"}, {"frequency_cm-1": 196, "symmetry": "Bu (⊥ b)", "relative_intensity": 2, "raman_active": false, "kinetic_energy": "Al 68%"}, {"frequency_cm-1": 207, "symmetry": "Ag", "relative_intensity": null, "raman_active": true, "kinetic_energy": "Al 71%, Sr 15%"}, {"frequency_cm-1": 276, "symmetry": "Au (∥ b)", "relative_intensity": 100, "raman_active": false, "kinetic_energy": "Al 73%, Ge 27%"}, {"frequency_cm-1": 278, "symmetry": "Bg", "relative_intensity": null, "raman_active": true, "kinetic_energy": "Al 72%, Ge 28%"}, {"frequency_cm-1": 401, "symmetry": "Bu (⊥ b)", "relative_intensity": 32, "raman_active": false, "kinetic_energy": "Al 86%", "motion": "stretches Al–As"}, {"frequency_cm-1": 405, "symmetry": "Ag", "relative_intensity": null, "raman_active": true, "kinetic_energy": "Al 83%", "motion": "stretches Al–As"}]}, "structure": {"cell": {"a": 7.631, "b": 4.271, "c": 9.416, "beta": 107.11}, "sites": [["Sr", "2e", 0.1755, 0.25, 0.4042], ["Sr", "2e", 0.2329, 0.25, 0.9604], ["Al", "2e", 0.5024, 0.25, 0.7288], ["Ge", "2e", 0.6838, 0.25, 0.3039], ["As", "2e", 0.8252, 0.25, 0.8242]], "relaxed_in": "r²SCAN+rVV10", "starting_structure": "a calculated one from the Alexandria database"}, "ground_state": {"method": "r²SCAN+rVV10", "program": "dft", "energy_above_hull_meV_per_atom": 81, "magnetic_order": "none"}, "notes_on_the_results": {"notes": ["The Born charges, as means over directions and each element's atoms, are 2.35 for Sr, 1.80 for Al, −3.24 for Ge and −3.26 for As. A line's dipole needn't follow from the mean Born charges, since their principal values run from 2.04 to 2.93 for Sr, from 0.11 to 3.55 for Al, from −4.93 to −2.29 for Ge and from −4.24 to −2.76 for As.", "The remaining notes are on the crystal's structure and ground state.", "In r²SCAN+rVV10, a gap as narrow as this crystal's is often half the real one, or less."]}, "run_times": {"this_property": ["r²SCAN+rVV10 finite-difference Γ-point phonons with their ground state (10 atoms, 140 k-points): 4.8 min on 16 vCPUs (Intel Xeon).", "r²SCAN DFPT permittivity and Born charges with their ground state (10 atoms, 140 k-points, 400-point k-mesh for the density and further k-points of its own for the field's response): 6.3 min on 16 vCPUs (Intel Xeon).", "Together these used 3.0 vCPU-hours."]}}